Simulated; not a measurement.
{"formula": "Ag2ZrTeO6", "space_group": "Fm-3m", "property": "band gap", "method": {"name": "HSE06, without phonons or spin–orbit coupling, but for the values that name the coupling", "program": "dft", "known_error": "In our tests on nine compounds of Cu with an early transition metal, HSE06 was usually too wide, by 0.3 eV on average, and in two such oxides of Ag it was within 0.25."}, "notes": ["The change that spin–orbit coupling makes to the gap is from HSE06 made self-consistent with it."], "values": {"band_gap_eV": 3.39, "gap_type": "indirect", "valence_top_at": "X", "conduction_bottom_at": "Γ", "least_direct_gap_eV": 3.72, "least_direct_gap_at": "Γ", "band_gap_with_spin_orbit_eV": 3.37, "least_direct_gap_with_spin_orbit_eV": 3.71}, "structure": {"cell": {"a": 7.961}, "sites": [["Ag", "8c", 0.25, 0.25, 0.25], ["Zr", "4a", 0, 0, 0], ["Te", "4b", 0.5, 0.5, 0.5], ["O", "24e", 0.2603, 0, 0]], "relaxed_in": "r²SCAN", "starting_structure": "a calculated one from the Alexandria database"}, "ground_state": {"method": "r²SCAN", "program": "dft", "energy_above_hull_meV_per_atom": 36, "band_gap_eV": 2.27, "band_gap_with_spin_orbit_eV": 2.23, "magnetic_order": "none"}, "run_times": {"this_property": ["HSE06 single point (10 atoms, 4×4×4 k-mesh): 7 s on 16 vCPUs (AMD EPYC).", "HSE06 single point with band energies (10 atoms, 3×3×3 k-mesh, bands at 1 k-point): 6 s on 16 vCPUs (AMD EPYC).", "HSE06+SOC single point with band energies (10 atoms, 3×3×3 k-mesh, bands at 1 k-point): 23 s on 16 vCPUs (AMD EPYC).", "Together these used 9.6 vCPU-minutes."]}}